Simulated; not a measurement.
{"formula": "Ba2PtAuZn", "space_group": "P2_1/m", "property": "electric field gradients and quadrupole couplings", "method": {"name": "r²SCAN", "program": "dft", "known_error": "These runs use's own PAW data, which differ from the ground state's."}, "notes": ["The gradients are for atoms at rest. Vzz is the tensor's principal value of largest size. A coupling is the size of eQVzz/h, for the isotope's tabulated quadrupole moment Q (Stone, IAEA, INDC(NDS)-0833, 2021). A site's number counts its element's sites in the structure's order.", "Spin–orbit coupling is left out, which can move the gradients at and beside Pt and Au. In our tests it moved some heavy elements' by next to nothing, and Bi's in Bi₂Se₃ by over half.", "We haven't compared a gradient at Pt with measurement, so the known error doesn't cover it."], "caution": "Some of these results are doubtful; see the notes after them.", "values": {"sites": {"Ba1": {"Vzz_1e21_V_per_m2": 8.97, "asymmetry": 0.92, "isotope": "137Ba", "quadrupole_coupling_size_MHz": 51.2, "highest_NQR_line_MHz": 29.0}, "Ba2": {"Vzz_1e21_V_per_m2": 6.22, "asymmetry": 0.34, "isotope": "137Ba", "quadrupole_coupling_size_MHz": 35.5, "highest_NQR_line_MHz": 18.1}, "Pt": {"Vzz_1e21_V_per_m2": 26.6, "asymmetry": 0.37}, "Au": {"Vzz_1e21_V_per_m2": 17.9, "asymmetry": 0.07, "Vzz_axis": "at 71° to its shortest bond (to Zn)", "isotope": "197Au", "quadrupole_coupling_size_MHz": 237, "highest_NQR_line_MHz": 119}, "Zn": {"Vzz_1e21_V_per_m2": -4.52, "asymmetry": 0.96, "isotope": "67Zn", "quadrupole_coupling_size_MHz": 13.3, "highest_NQR_line_MHz": 3.55}}}, "structure": {"cell": {"a": 8.12, "b": 4.612, "c": 8.62, "beta": 113.81}, "sites": [["Ba", "2e", 0.074, 0.25, 0.2215], ["Ba", "2e", 0.6361, 0.25, 0.3343], ["Pt", "2e", 0.0754, 0.25, 0.6116], ["Au", "2e", 0.6598, 0.25, 0.9166], ["Zn", "2e", 0.3027, 0.25, 0.9218]], "relaxed_in": "r²SCAN", "starting_structure": "a calculated one from the Alexandria database"}, "ground_state": {"method": "r²SCAN", "program": "dft", "energy_above_hull_meV_per_atom": 70, "magnetic_order": "none"}, "notes_on_the_results": {"notes": ["By Löwdin's projections in the DFT code, Au's d orbitals hold 9.74 electrons, and dxy + dx²−y² − (dxz + dyz)/2 − dz² is +0.01, with z along the axis of Vzz. These counts move charge from anions to cations, so they compare only between sites with like neighbours, and to about 0.03 electron. A positive imbalance makes Vzz more positive, but uneven p orbitals, which aren't counted, often outweigh it.", "The gradient at Pt is what is left of large parts that cancel.", "The gradient at Au is less sure than the known error says. Those of linear gold(I) were 11 to 38% too small, and those of square-planar gold(III) up to 1.9 mm/s off, most of all where the measured one is near zero.", "At Ba1, Ba2, Pt and Zn, a coarser mesh of k-points may change the gradient by up to a quarter, or by 0.04 × 10²¹ V/m² where it is small.", "Where the asymmetry is near 1, Vzz's sign and axis say little."]}, "run_times": {"this_property": ["r²SCAN single point with electric field gradients (10 atoms, 1,296 k-points): 65 s on 16 vCPUs (Intel Xeon).", "r²SCAN single point with electric field gradients on a coarser k-mesh as a check (10 atoms, 616 k-points): 2.7 min on 4 vCPUs (Intel Xeon).", "r²SCAN single point (10 atoms, 324 k-points): 30 s on 16 vCPUs (AMD EPYC).", "Together these used 36 vCPU-minutes."]}}